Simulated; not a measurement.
{"formula": "La8NiGa2", "space_group": "C2/m", "property": "Bader charges", "method": {"name": "r²SCAN, with Bader's analysis of the density", "program": "our DFT code", "known_error": "In our tests on over 100 crystals, our DFT code's and VASP's mean charges of an element differed by 0.01 e in the median, and by about 0.3 e at most, in perchlorates, where our DFT code's match a calculation with all the electrons."}, "notes": ["Sites are numbered by element in the order of the structure's list, and are given only where an element's atoms differ by 0.05 e or more.", "A Bader charge is not an oxidation state: in a salt it's usually smaller, and in an alloy it also counts how the atoms share the space.", "Our own script averages the atoms' charges, and gives any maximum of the density on a bond between two like atoms of a non-metal or metalloid to those atoms.", "Electrons between the atoms, as in an electride, count as an atom's unless the density has a maximum there."], "structure": {"cell": {"a": 19.429, "b": 5.113, "c": 6.854, "beta": 106.18}, "sites": [["La", "4i", 0.089, 0, 0.4367], ["La", "4i", 0.1556, 0, 0.9619], ["La", "4i", 0.286, 0, 0.7134], ["La", "4i", 0.4826, 0, 0.2025], ["Ni", "2a", 0, 0, 0], ["Ga", "4i", 0.3211, 0, 0.2831]], "relaxed_in": "r²SCAN", "starting_structure": "a calculated one from the Alexandria database"}, "values": {"mean_charges_e": {"La": 0.65, "Ni": -1.76, "Ga": -1.73}, "charges_of_unlike_sites_e": {"La1": 0.59, "La2": 0.7, "La3": 0.75, "La4": 0.57}, "mean_basin_volumes_Å3": {"La": 29.3, "Ni": 27.3, "Ga": 32.6}}, "ground_state": {"method": "r²SCAN", "program": "our DFT code", "energy_above_hull_meV_per_atom": 24, "magnetic_order": "none"}, "run_times": {"this_property": ["Our DFT code, r²SCAN single point with Bader charges (11 atoms, 280 k-points): 24 s on 16 vCPUs (AMD EPYC)."]}}